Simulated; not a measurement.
{"material": "amorphous Zr₀.₇La₀.₃O₁.₈₅ on GaN", "family": "amorphous insulators on GaN and silicon carbide", "design": {"channel": "GaN", "host": "Zr", "guest": "La", "share": 0.3, "nitrogen": 0}, "what": "one periodic stack of amorphous Zr₀.₇La₀.₃O₁.₈₅ and GaN(0001), with two interfaces", "formula": "Ga120La10Zr24H18N120O72", "method": "Quenched from the melt with the learned potential PET-MAD, and partly relaxed in r²SCAN with the channel's inner planes held. The barriers use this stack's line-up, HSE06 edges for the channel, and dielectric-dependent PBE0 edges for the vibrating glass. The channel is two mirrored halves, whose backs are capped with hydrogen and face each other across a gap.", "check_against_measurements": {"summary": "Barriers for holes were compared with 18 photoemission values from three groups, mostly of simple oxides on GaN. A change of insulator within one group's values was 0.63 eV off, against 1.03 eV for predicting no change, but among the metal oxides alone it was hardly better than predicting no change. Barriers for electrons failed the same check (1.6 eV off, no better than no change), and oxynitrides, the interface's own dipole and the other properties are unchecked.", "properties": {"barrier for holes": {"bar": "missed, with an error in a change of 0.63 eV, where 0.5 was allowed and predicting no change gives 1.03", "least_change_taken_as_resolved": "0.65 eV"}}, "failed": {"barrier for electrons": "an error in a change of 1.63 eV, against a bar of 0.50 and 1.60 for predicting no change"}}, "known_limit": "Against 12 measured cases on GaN and SiC, ten of this method's conduction edges were within about 0.8 eV, as often high as low. MgO's was about 3 eV too low, and that of an oxide of Al and Ti 1.5 eV too high. So a change in the barrier for electrons between insulators was no better than predicting none.", "caveats": ["By our own rule, a cell is partly crystallised if its cations' strongest Bragg peak is over half a perfect crystal's. Glassy ones have 0.15 to 0.4 of it, and some lie between.", "The hybrid's gaps of these glasses can miss those of real films by about 2 eV either way. Silica's is 9.9 eV against a measured 8.9 (Afanas'ev and Stesmans, 2000), and MgO's barriers on GaN are 2.3 eV for holes and 0.1 for electrons, against a measured 1.2 and 2.8 (Supardan and colleagues, 2019)."], "against_photoemission": "This very pair wasn't compared. In the check's ZrO₂ on GaN, the insulator's conduction edge over the channel's valence edge is 0.32 eV below one group's measured value, and the barrier for holes is 0.75 eV above one group's measured value. This design may miss by another amount.", "quench_ps": 13.8, "partly_crystallised": false, "strongest_bragg_peak_of_the_cations": 0.328, "barriers_ev": {"electrons": 1.187, "holes": 1.389}, "r2scan_gap_at_one_k_point_ev": 2.21, "largest_force_left_ev_angstrom": 0.108, "structure_from_learned_potential": {"lattice_angstrom": [[9.567, 5.524, 0.0], [-9.567, 5.524, 0.0], [0.0, 0.0, 44.828]], "sites_fractional": [["Ga", 0.9958, 0.5022, 0.6264], ["Ga", 0.1668, 0.8336, 0.6253], ["Ga", 0.0012, 0.0029, 0.6245], ["Ga", 0.1623, 0.3329, 0.6255], ["Ga", 0.329, 0.6614, 0.6254], ["Ga", 0.3326, 0.169, 0.6262], ["Ga", 0.5054, 0.5037, 0.6254], ["Ga", 0.6629, 0.832, 0.6261], ["Ga", 0.4981, 0.0001, 0.624], ["Ga", 0.6683, 0.3364, 0.6258], ["Ga", 0.8354, 0.6745, 0.6261], ["Ga", 0.8303, 0.1644, 0.6264], ["N", 0.1643, 0.6652, 0.6119], ["N", 0.3325, 0.0025, 0.6112], ["N", 0.1675, 0.1703, 0.6113], ["N", 0.3334, 0.4967, 0.612], ["N", 0.4963, 0.831, 0.6113], ["N", 0.5001, 0.3337, 0.6118], ["N", 0.6674, 0.6704, 0.611], ["N", 0.831, 0.9989, 0.612], ["N", 0.6668, 0.1687, 0.6119], ["N", 0.8321, 0.5046, 0.6117], ["N", 0.0013, 0.8362, 0.611], ["N", 0.9962, 0.3339, 0.6118], ["Ga", 0.1662, 0.6663, 0.5681], ["Ga", 0.333, 0.0005, 0.5678], ["Ga", 0.1672, 0.1674, 0.5678], ["Ga", 0.3335, 0.4994, 0.5681], ["Ga", 0.4997, 0.8327, 0.5679], ["Ga", 0.4999, 0.3331, 0.5682], ["Ga", 0.667, 0.6674, 0.5678], ["Ga", 0.8328, 0.9997, 0.5682], ["Ga", 0.6672, 0.1674, 0.568], ["Ga", 0.8333, 0.5008, 0.5682], ["Ga", 1.0, 0.8333, 0.5678], ["Ga", 0.9994, 0.3335, 0.5682], ["N", 0.0, 0.5, 0.5537], ["N", 0.1667, 0.8333, 0.5537], ["N", 0.0, 0.0, 0.5537], ["N", 0.1667, 0.3333, 0.5537], ["N", 0.3333, 0.6667, 0.5537], ["N", 0.3333, 0.1667, 0.5537], ["N", 0.5, 0.5, 0.5537], ["N", 0.6667, 0.8333, 0.5537], ["N", 0.5, 0.0, 0.5537], ["N", 0.6667, 0.3333, 0.5537], ["N", 0.8333, 0.6667, 0.5537], ["N", 0.8333, 0.1667, 0.5537], ["Ga", 0.0, 0.5, 0.51], ["Ga", 0.1667, 0.8333, 0.51], ["Ga", 0.0, 0.0, 0.51], ["Ga", 0.1667, 0.3333, 0.51], ["Ga", 0.3333, 0.6667, 0.51], ["Ga", 0.3333, 0.1667, 0.51], ["Ga", 0.5, 0.5, 0.51], ["Ga", 0.6667, 0.8333, 0.51], ["Ga", 0.5, 0.0, 0.51], ["Ga", 0.6667, 0.3333, 0.51], ["Ga", 0.8333, 0.6667, 0.51], ["Ga", 0.8333, 0.1667, 0.51], ["N", 0.1667, 0.6667, 0.4957], ["N", 0.3333, 1.0, 0.4957], ["N", 0.1667, 0.1667, 0.4957], ["N", 0.3333, 0.5, 0.4957], ["N", 0.5, 0.8333, 0.4957], ["N", 0.5, 0.3333, 0.4957], ["N", 0.6667, 0.6667, 0.4957], ["N", 0.8333, 1.0, 0.4957], ["N", 0.6667, 0.1667, 0.4957], ["N", 0.8333, 0.5, 0.4957], ["N", 0.0, 0.8333, 0.4957], ["N", 1.0, 0.3333, 0.4957], ["Ga", 0.1667, 0.6667, 0.4521], ["Ga", 0.3333, 1.0, 0.4521], ["Ga", 0.1667, 0.1667, 0.4521], ["Ga", 0.3333, 0.5, 0.4521], ["Ga", 0.5, 0.8333, 0.4521], ["Ga", 0.5, 0.3333, 0.4521], ["Ga", 0.6667, 0.6667, 0.4521], ["Ga", 0.8333, 1.0, 0.4521], ["Ga", 0.6667, 0.1667, 0.4521], ["Ga", 0.8333, 0.5, 0.4521], ["Ga", 0.0, 0.8333, 0.4521], ["Ga", 1.0, 0.3333, 0.4521], ["N", 0.0, 0.5, 0.4378], ["N", 0.1667, 0.8333, 0.4378], ["N", 0.0, 0.0, 0.4378], ["N", 0.1667, 0.3333, 0.4378], ["N", 0.3333, 0.6667, 0.4378], ["N", 0.3333, 0.1667, 0.4378], ["N", 0.5, 0.5, 0.4378], ["N", 0.6667, 0.8333, 0.4378], ["N", 0.5, 0.0, 0.4378], ["N", 0.6667, 0.3333, 0.4378], ["N", 0.8333, 0.6667, 0.4378], ["N", 0.8333, 0.1667, 0.4378], ["Ga", 0.0, 0.5, 0.3942], ["Ga", 0.1667, 0.8333, 0.3942], ["Ga", 0.0, 0.0, 0.3942], ["Ga", 0.1667, 0.3333, 0.3942], ["Ga", 0.3333, 0.6667, 0.3942], ["Ga", 0.3333, 0.1667, 0.3942], ["Ga", 0.5, 0.5, 0.3942], ["Ga", 0.6667, 0.8333, 0.3942], ["Ga", 0.5, 0.0, 0.3942], ["Ga", 0.6667, 0.3333, 0.3942], ["Ga", 0.8333, 0.6667, 0.3942], ["Ga", 0.8333, 0.1667, 0.3942], ["N", 0.1667, 0.6667, 0.3799], ["N", 0.3333, 1.0, 0.3799], ["N", 0.1667, 0.1667, 0.3799], ["N", 0.3333, 0.5, 0.3799], ["N", 0.5, 0.8333, 0.3799], ["N", 0.5, 0.3333, 0.3799], ["N", 0.6667, 0.6667, 0.3799], ["N", 0.8333, 1.0, 0.3799], ["N", 0.6667, 0.1667, 0.3799], ["N", 0.8333, 0.5, 0.3799], ["N", 0.0, 0.8333, 0.3799], ["N", 1.0, 0.3333, 0.3799], ["H", 0.3333, 1.0, 0.3571], ["H", 0.1667, 0.1667, 0.3571], ["H", 0.3333, 0.5, 0.3571], ["H", 0.5, 0.8333, 0.3571], ["H", 0.6667, 0.6667, 0.3571], ["H", 0.6667, 0.1667, 0.3571], ["H", 0.8333, 0.5, 0.3571], ["H", 0.0, 0.8333, 0.3571], ["H", 1.0, 0.3333, 0.3571], ["Ga", 0.0032, 0.5023, 0.9994], ["Ga", 0.1696, 0.8344, 0.0016], ["Ga", 0.0045, 0.0029, 0.0007], ["Ga", 0.173, 0.334, 0.9992], ["Ga", 0.3336, 0.6642, 0.0025], ["Ga", 0.3324, 0.1642, 0.0019], ["Ga", 0.5028, 0.5014, 0.0016], ["Ga", 0.6687, 0.83, 0.0003], ["Ga", 0.4991, 0.9971, 0.0006], ["Ga", 0.667, 0.3327, 0.9992], ["Ga", 0.8395, 0.6689, 0.0035], ["Ga", 0.8353, 0.1705, 0.9999], ["N", 0.1678, 0.667, 0.0152], ["N", 0.3351, 0.9994, 0.0156], ["N", 0.1684, 0.1682, 0.0152], ["N", 0.3354, 0.499, 0.0153], ["N", 0.5032, 0.8324, 0.0143], ["N", 0.5011, 0.3332, 0.0141], ["N", 0.6698, 0.6666, 0.0156], ["N", 0.8345, 0.001, 0.0137], ["N", 0.6665, 0.1658, 0.0139], ["N", 0.8332, 0.497, 0.0146], ["N", 0.0054, 0.8382, 0.0155], ["N", 0.0053, 0.3346, 0.0133], ["Ga", 0.1662, 0.6664, 0.0583], ["Ga", 0.3336, 0.9998, 0.0585], ["Ga", 0.1668, 0.1672, 0.0583], ["Ga", 0.3332, 0.4992, 0.0584], ["Ga", 0.5009, 0.8336, 0.058], ["Ga", 0.5007, 0.3334, 0.0579], ["Ga", 0.6668, 0.6669, 0.0586], ["Ga", 0.8336, 0.0003, 0.0576], ["Ga", 0.6668, 0.1667, 0.0577], ["Ga", 0.8332, 0.4987, 0.058], ["Ga", 0.0013, 0.8347, 0.0586], ["Ga", 0.0011, 0.3337, 0.0573], ["N", 0.0, 0.5, 0.0722], ["N", 0.1667, 0.8333, 0.0722], ["N", 0.0, 0.0, 0.0722], ["N", 0.1667, 0.3333, 0.0722], ["N", 0.3333, 0.6667, 0.0722], ["N", 0.3333, 0.1667, 0.0722], ["N", 0.5, 0.5, 0.0722], ["N", 0.6667, 0.8333, 0.0722], ["N", 0.5, 0.0, 0.0722], ["N", 0.6667, 0.3333, 0.0722], ["N", 0.8333, 0.6667, 0.0722], ["N", 0.8333, 0.1667, 0.0722], ["Ga", 0.0, 0.5, 0.1159], ["Ga", 0.1667, 0.8333, 0.1159], ["Ga", 0.0, 0.0, 0.1159], ["Ga", 0.1667, 0.3333, 0.1159], ["Ga", 0.3333, 0.6667, 0.1159], ["Ga", 0.3333, 0.1667, 0.1159], ["Ga", 0.5, 0.5, 0.1159], ["Ga", 0.6667, 0.8333, 0.1159], ["Ga", 0.5, 0.0, 0.1159], ["Ga", 0.6667, 0.3333, 0.1159], ["Ga", 0.8333, 0.6667, 0.1159], ["Ga", 0.8333, 0.1667, 0.1159], ["N", 0.1667, 0.6667, 0.1302], ["N", 0.3333, 1.0, 0.1302], ["N", 0.1667, 0.1667, 0.1302], ["N", 0.3333, 0.5, 0.1302], ["N", 0.5, 0.8333, 0.1302], ["N", 0.5, 0.3333, 0.1302], ["N", 0.6667, 0.6667, 0.1302], ["N", 0.8333, 1.0, 0.1302], ["N", 0.6667, 0.1667, 0.1302], ["N", 0.8333, 0.5, 0.1302], ["N", 0.0, 0.8333, 0.1302], ["N", 1.0, 0.3333, 0.1302], ["Ga", 0.1667, 0.6667, 0.1738], ["Ga", 0.3333, 1.0, 0.1738], ["Ga", 0.1667, 0.1667, 0.1738], ["Ga", 0.3333, 0.5, 0.1738], ["Ga", 0.5, 0.8333, 0.1738], ["Ga", 0.5, 0.3333, 0.1738], ["Ga", 0.6667, 0.6667, 0.1738], ["Ga", 0.8333, 1.0, 0.1738], ["Ga", 0.6667, 0.1667, 0.1738], ["Ga", 0.8333, 0.5, 0.1738], ["Ga", 0.0, 0.8333, 0.1738], ["Ga", 1.0, 0.3333, 0.1738], ["N", 0.0, 0.5, 0.1881], ["N", 0.1667, 0.8333, 0.1881], ["N", 0.0, 0.0, 0.1881], ["N", 0.1667, 0.3333, 0.1881], ["N", 0.3333, 0.6667, 0.1881], ["N", 0.3333, 0.1667, 0.1881], ["N", 0.5, 0.5, 0.1881], ["N", 0.6667, 0.8333, 0.1881], ["N", 0.5, 0.0, 0.1881], ["N", 0.6667, 0.3333, 0.1881], ["N", 0.8333, 0.6667, 0.1881], ["N", 0.8333, 0.1667, 0.1881], ["Ga", 0.0, 0.5, 0.2317], ["Ga", 0.1667, 0.8333, 0.2317], ["Ga", 0.0, 0.0, 0.2317], ["Ga", 0.1667, 0.3333, 0.2317], ["Ga", 0.3333, 0.6667, 0.2317], ["Ga", 0.3333, 0.1667, 0.2317], ["Ga", 0.5, 0.5, 0.2317], ["Ga", 0.6667, 0.8333, 0.2317], ["Ga", 0.5, 0.0, 0.2317], ["Ga", 0.6667, 0.3333, 0.2317], ["Ga", 0.8333, 0.6667, 0.2317], ["Ga", 0.8333, 0.1667, 0.2317], ["N", 0.1667, 0.6667, 0.246], ["N", 0.3333, 1.0, 0.246], ["N", 0.1667, 0.1667, 0.246], ["N", 0.3333, 0.5, 0.246], ["N", 0.5, 0.8333, 0.246], ["N", 0.5, 0.3333, 0.246], ["N", 0.6667, 0.6667, 0.246], ["N", 0.8333, 1.0, 0.246], ["N", 0.6667, 0.1667, 0.246], ["N", 0.8333, 0.5, 0.246], ["N", 0.0, 0.8333, 0.246], ["N", 1.0, 0.3333, 0.246], ["H", 0.3333, 1.0, 0.2688], ["H", 0.1667, 0.1667, 0.2688], ["H", 0.3333, 0.5, 0.2688], ["H", 0.5, 0.8333, 0.2688], ["H", 0.6667, 0.6667, 0.2688], ["H", 0.6667, 0.1667, 0.2688], ["H", 0.8333, 0.5, 0.2688], ["H", 0.0, 0.8333, 0.2688], ["H", 1.0, 0.3333, 0.2688], ["O", 0.9718, 0.4836, 0.6676], ["O", 0.3286, 0.6521, 0.9613], ["La", 0.6361, 0.405, 0.765], ["Zr", 0.1568, 0.9851, 0.6883], ["O", 0.4867, 0.8727, 0.853], ["Zr", 0.9333, 0.7695, 0.7541], ["O", 0.2181, 0.3391, 0.9585], ["O", 0.5501, 0.5156, 0.8361], ["O", 0.0554, 0.9859, 0.7779], ["O", 0.4032, 0.2748, 0.7851], ["O", 0.5278, 0.3916, 0.7196], ["O", 0.8995, 0.193, 0.7281], ["O", 0.8422, 0.7175, 0.795], ["O", 0.438, 0.6638, 0.7208], ["Zr", 0.9819, 0.3363, 0.6879], ["O", 0.6506, 0.3126, 0.9575], ["O", 0.4967, 0.9929, 0.6653], ["O", 0.3241, 0.1649, 0.6681], ["O", 0.018, 0.0181, 0.6657], ["O", 0.7486, 0.4008, 0.8275], ["Zr", 0.3749, 0.4254, 0.807], ["La", 0.5184, 0.6878, 0.8628], ["O", 0.9949, 0.5037, 0.9591], ["Zr", 0.2152, 0.6797, 0.7377], ["Zr", 0.1854, 0.6302, 0.8106], ["O", 0.4155, 0.9708, 0.9051], ["O", 0.0014, 0.1319, 0.907], ["O", 0.7148, 0.9849, 0.9008], ["La", 0.2305, 0.8875, 0.862], ["O", 0.0717, 0.6568, 0.8402], ["Zr", 0.699, 0.6491, 0.9339], ["O", 0.0014, 0.903, 0.7192], ["O", 0.1173, 0.9728, 0.9063], ["O", 0.4667, 0.9801, 0.9597], ["O", 0.8271, 0.6866, 0.667], ["Zr", 0.2247, 0.1484, 0.7607], ["Zr", 0.708, 0.113, 0.7533], ["O", 0.1754, 0.299, 0.7896], ["O", 0.6358, 0.23, 0.8996], ["O", 0.141, 0.7323, 0.9065], ["Zr", 0.0156, 0.7852, 0.9289], ["O", 0.8374, 0.1608, 0.6681], ["La", 0.8578, 0.9552, 0.8038], ["La", 0.5037, 0.1592, 0.6983], ["O", 0.6476, 0.8366, 0.6678], ["O", 0.1687, 0.824, 0.9601], ["Zr", 0.469, 0.8203, 0.6875], ["O", 0.3343, 0.6473, 0.6665], ["Zr", 0.0512, 0.3191, 0.7598], ["Zr", 0.1885, 0.1722, 0.929], ["Zr", 0.9379, 0.9625, 0.8759], ["O", 0.2764, 0.5253, 0.8334], ["Zr", 0.6996, 0.5191, 0.6895], ["Zr", 0.5063, 0.9952, 0.8136], ["La", 0.5079, 0.3149, 0.8636], ["O", 0.8582, 0.688, 0.9629], ["Zr", 0.1392, 0.3146, 0.8606], ["O", 0.8295, 0.1677, 0.9583], ["La", 0.8455, 0.6418, 0.8406], ["O", 0.6022, 0.1598, 0.7854], ["O", 0.3716, 0.6786, 0.9061], ["O", 0.6143, 0.948, 0.7253], ["O", 0.0254, 0.4499, 0.7916], ["O", 0.9834, 0.3625, 0.8571], ["O", 0.7123, 0.1152, 0.8393], ["O", 0.3222, 0.1461, 0.9609], ["O", 0.1662, 0.843, 0.666], ["O", 0.173, 0.2585, 0.7334], ["O", 0.2971, 0.2899, 0.8444], ["La", 0.3459, 0.4372, 0.6982], ["O", 0.2357, 0.3665, 0.9011], ["O", 0.6908, 0.8246, 0.9588], ["O", 0.6914, 0.2637, 0.7331], ["O", 0.831, 0.5917, 0.9099], ["O", 0.538, 0.5634, 0.9039], ["O", 0.3034, 0.8516, 0.8119], ["O", 0.0227, 0.8748, 0.8518], ["O", 0.1432, 0.3381, 0.6675], ["O", 0.4574, 0.0949, 0.8477], ["O", 0.6102, 0.9145, 0.7877], ["O", 0.3214, 0.672, 0.7729], ["O", 0.764, 0.8268, 0.851], ["Zr", 0.602, 0.0478, 0.8784], ["Zr", 0.4832, 0.1533, 0.935], ["O", 0.5324, 0.5124, 0.6667], ["O", 0.798, 0.5903, 0.7318], ["O", 0.2907, 0.0792, 0.7271], ["O", 0.7621, 0.8327, 0.7513], ["Zr", 0.8562, 0.3053, 0.8223], ["La", 0.8347, 0.963, 0.6992], ["La", 0.8612, 0.3941, 0.9237], ["O", 0.5183, 0.5298, 0.9604], ["O", 0.3316, 0.8464, 0.7153], ["O", 0.871, 0.1787, 0.7856], ["O", 0.669, 0.3474, 0.6678], ["Zr", 0.3162, 0.797, 0.9329], ["O", 0.514, 0.5691, 0.777], ["O", 0.9972, 0.1203, 0.8457], ["O", 0.377, 0.2205, 0.9078], ["Zr", 0.8324, 0.0099, 0.9379], ["Zr", 0.5535, 0.7481, 0.7576], ["Zr", 0.3608, 0.5201, 0.9318], ["O", 0.1084, 0.4689, 0.7256], ["O", 0.0151, 0.025, 0.9592], ["O", 0.0839, 0.7134, 0.7609], ["O", 0.845, 0.8335, 0.914]]}, "structure_after_r2scan": {"lattice_angstrom": [[9.567, 5.524, 0.0], [-9.567, 5.524, 0.0], [0.0, 0.0, 44.828]], "sites_fractional": [["Ga", 0.9955, 0.5014, 0.6261], ["Ga", 0.1655, 0.8327, 0.6248], ["Ga", 0.001, 0.0021, 0.6246], ["Ga", 0.1632, 0.3332, 0.6255], ["Ga", 0.3289, 0.6625, 0.6249], ["Ga", 0.3321, 0.1673, 0.6263], ["Ga", 0.504, 0.5026, 0.6257], ["Ga", 0.6634, 0.8323, 0.6257], ["Ga", 0.4986, 0.0014, 0.6237], ["Ga", 0.6674, 0.3355, 0.6259], ["Ga", 0.834, 0.6724, 0.626], ["Ga", 0.8311, 0.1643, 0.6259], ["N", 0.1635, 0.6646, 0.6114], ["N", 0.3318, 0.0015, 0.6109], ["N", 0.1673, 0.1697, 0.6113], ["N", 0.3335, 0.4974, 0.6118], ["N", 0.4969, 0.8321, 0.611], ["N", 0.4993, 0.333, 0.6118], ["N", 0.6662, 0.6693, 0.611], ["N", 0.8316, 0.9987, 0.6116], ["N", 0.6678, 0.1693, 0.6116], ["N", 0.8313, 0.5033, 0.6115], ["N", 0.9998, 0.8352, 0.6108], ["N", 0.9971, 0.3338, 0.6115], ["Ga", 0.166, 0.6662, 0.568], ["Ga", 0.3329, 0.0004, 0.5678], ["Ga", 0.1672, 0.1674, 0.568], ["Ga", 0.3336, 0.4994, 0.5682], ["Ga", 0.4998, 0.833, 0.5678], ["Ga", 0.4998, 0.3331, 0.5683], ["Ga", 0.6668, 0.6672, 0.568], ["Ga", 0.833, 0.9997, 0.5681], ["Ga", 0.6674, 0.1676, 0.568], ["Ga", 0.8331, 0.5006, 0.5682], ["Ga", 0.9996, 0.8332, 0.5678], ["Ga", 0.9996, 0.3335, 0.5682], ["N", 0.0, 0.5, 0.5537], ["N", 0.1667, 0.8333, 0.5537], ["N", 0.0, 0.0, 0.5537], ["N", 0.1667, 0.3333, 0.5537], ["N", 0.3333, 0.6667, 0.5537], ["N", 0.3333, 0.1667, 0.5537], ["N", 0.5, 0.5, 0.5537], ["N", 0.6667, 0.8333, 0.5537], ["N", 0.5, 0.0, 0.5537], ["N", 0.6667, 0.3333, 0.5537], ["N", 0.8333, 0.6667, 0.5537], ["N", 0.8333, 0.1667, 0.5537], ["Ga", 0.0, 0.5, 0.51], ["Ga", 0.1667, 0.8333, 0.51], ["Ga", 0.0, 0.0, 0.51], ["Ga", 0.1667, 0.3333, 0.51], ["Ga", 0.3333, 0.6667, 0.51], ["Ga", 0.3333, 0.1667, 0.51], ["Ga", 0.5, 0.5, 0.51], ["Ga", 0.6667, 0.8333, 0.51], ["Ga", 0.5, 0.0, 0.51], ["Ga", 0.6667, 0.3333, 0.51], ["Ga", 0.8333, 0.6667, 0.51], ["Ga", 0.8333, 0.1667, 0.51], ["N", 0.1667, 0.6667, 0.4957], ["N", 0.3333, 1.0, 0.4957], ["N", 0.1667, 0.1667, 0.4957], ["N", 0.3333, 0.5, 0.4957], ["N", 0.5, 0.8333, 0.4957], ["N", 0.5, 0.3333, 0.4957], ["N", 0.6667, 0.6667, 0.4957], ["N", 0.8333, 1.0, 0.4957], ["N", 0.6667, 0.1667, 0.4957], ["N", 0.8333, 0.5, 0.4957], ["N", 0.0, 0.8333, 0.4957], ["N", 1.0, 0.3333, 0.4957], ["Ga", 0.1667, 0.6667, 0.4521], ["Ga", 0.3333, 1.0, 0.4521], ["Ga", 0.1667, 0.1667, 0.4521], ["Ga", 0.3333, 0.5, 0.4521], ["Ga", 0.5, 0.8333, 0.4521], ["Ga", 0.5, 0.3333, 0.4521], ["Ga", 0.6667, 0.6667, 0.4521], ["Ga", 0.8333, 1.0, 0.4521], ["Ga", 0.6667, 0.1667, 0.4521], ["Ga", 0.8333, 0.5, 0.4521], ["Ga", 0.0, 0.8333, 0.4521], ["Ga", 1.0, 0.3333, 0.4521], ["N", 0.0, 0.5, 0.4378], ["N", 0.1667, 0.8333, 0.4378], ["N", 0.0, 0.0, 0.4378], ["N", 0.1667, 0.3333, 0.4378], ["N", 0.3333, 0.6667, 0.4378], ["N", 0.3333, 0.1667, 0.4378], ["N", 0.5, 0.5, 0.4378], ["N", 0.6667, 0.8333, 0.4378], ["N", 0.5, 0.0, 0.4378], ["N", 0.6667, 0.3333, 0.4378], ["N", 0.8333, 0.6667, 0.4378], ["N", 0.8333, 0.1667, 0.4378], ["Ga", 0.0, 0.5, 0.3942], ["Ga", 0.1667, 0.8333, 0.3942], ["Ga", 0.0, 0.0, 0.3942], ["Ga", 0.1667, 0.3333, 0.3942], ["Ga", 0.3333, 0.6667, 0.3942], ["Ga", 0.3333, 0.1667, 0.3942], ["Ga", 0.5, 0.5, 0.3942], ["Ga", 0.6667, 0.8333, 0.3942], ["Ga", 0.5, 0.0, 0.3942], ["Ga", 0.6667, 0.3333, 0.3942], ["Ga", 0.8333, 0.6667, 0.3942], ["Ga", 0.8333, 0.1667, 0.3942], ["N", 0.1667, 0.6667, 0.3799], ["N", 0.3333, 1.0, 0.3799], ["N", 0.1667, 0.1667, 0.3799], ["N", 0.3333, 0.5, 0.3799], ["N", 0.5, 0.8333, 0.3799], ["N", 0.5, 0.3333, 0.3799], ["N", 0.6667, 0.6667, 0.3799], ["N", 0.8333, 1.0, 0.3799], ["N", 0.6667, 0.1667, 0.3799], ["N", 0.8333, 0.5, 0.3799], ["N", 0.0, 0.8333, 0.3799], ["N", 1.0, 0.3333, 0.3799], ["H", 0.3333, 1.0, 0.3571], ["H", 0.1667, 0.1667, 0.3571], ["H", 0.3333, 0.5, 0.3571], ["H", 0.5, 0.8333, 0.3571], ["H", 0.6667, 0.6667, 0.3571], ["H", 0.6667, 0.1667, 0.3571], ["H", 0.8333, 0.5, 0.3571], ["H", 0.0, 0.8333, 0.3571], ["H", 1.0, 0.3333, 0.3571], ["Ga", 0.0021, 0.5015, 0.9989], ["Ga", 0.1689, 0.8339, 0.0012], ["Ga", 0.0029, 0.0026, 0.0002], ["Ga", 0.1726, 0.3333, 0.9996], ["Ga", 0.3324, 0.6635, 0.0024], ["Ga", 0.3316, 0.1634, 0.0019], ["Ga", 0.5023, 0.5011, 0.0014], ["Ga", 0.6673, 0.8295, 1.0], ["Ga", 0.4984, 0.9965, 0.0004], ["Ga", 0.6657, 0.3315, 0.9989], ["Ga", 0.8382, 0.668, 0.0029], ["Ga", 0.8348, 0.17, 0.9993], ["N", 0.1665, 0.6663, 0.015], ["N", 0.3345, 0.9985, 0.0156], ["N", 0.1672, 0.1664, 0.0152], ["N", 0.3355, 0.4991, 0.0154], ["N", 0.5022, 0.8318, 0.0142], ["N", 0.5004, 0.3327, 0.014], ["N", 0.6695, 0.6668, 0.0153], ["N", 0.8336, 0.0006, 0.0135], ["N", 0.6663, 0.1653, 0.0137], ["N", 0.8325, 0.4964, 0.0142], ["N", 0.0044, 0.8377, 0.015], ["N", 0.0043, 0.3341, 0.0131], ["Ga", 0.166, 0.6663, 0.0582], ["Ga", 0.3335, 0.9996, 0.0584], ["Ga", 0.1665, 0.1668, 0.0582], ["Ga", 0.3333, 0.4993, 0.0584], ["Ga", 0.5007, 0.8336, 0.0579], ["Ga", 0.5006, 0.3334, 0.0578], ["Ga", 0.6668, 0.667, 0.0584], ["Ga", 0.8334, 0.0003, 0.0574], ["Ga", 0.6667, 0.1666, 0.0575], ["Ga", 0.8331, 0.4987, 0.0577], ["Ga", 0.0012, 0.8347, 0.0583], ["Ga", 0.0009, 0.3336, 0.0571], ["N", 0.0, 0.5, 0.0722], ["N", 0.1667, 0.8333, 0.0722], ["N", 0.0, 0.0, 0.0722], ["N", 0.1667, 0.3333, 0.0722], ["N", 0.3333, 0.6667, 0.0722], ["N", 0.3333, 0.1667, 0.0722], ["N", 0.5, 0.5, 0.0722], ["N", 0.6667, 0.8333, 0.0722], ["N", 0.5, 0.0, 0.0722], ["N", 0.6667, 0.3333, 0.0722], ["N", 0.8333, 0.6667, 0.0722], ["N", 0.8333, 0.1667, 0.0722], ["Ga", 0.0, 0.5, 0.1159], ["Ga", 0.1667, 0.8333, 0.1159], ["Ga", 0.0, 0.0, 0.1159], ["Ga", 0.1667, 0.3333, 0.1159], ["Ga", 0.3333, 0.6667, 0.1159], ["Ga", 0.3333, 0.1667, 0.1159], ["Ga", 0.5, 0.5, 0.1159], ["Ga", 0.6667, 0.8333, 0.1159], ["Ga", 0.5, 0.0, 0.1159], ["Ga", 0.6667, 0.3333, 0.1159], ["Ga", 0.8333, 0.6667, 0.1159], ["Ga", 0.8333, 0.1667, 0.1159], ["N", 0.1667, 0.6667, 0.1302], ["N", 0.3333, 1.0, 0.1302], ["N", 0.1667, 0.1667, 0.1302], ["N", 0.3333, 0.5, 0.1302], ["N", 0.5, 0.8333, 0.1302], ["N", 0.5, 0.3333, 0.1302], ["N", 0.6667, 0.6667, 0.1302], ["N", 0.8333, 1.0, 0.1302], ["N", 0.6667, 0.1667, 0.1302], ["N", 0.8333, 0.5, 0.1302], ["N", 0.0, 0.8333, 0.1302], ["N", 1.0, 0.3333, 0.1302], ["Ga", 0.1667, 0.6667, 0.1738], ["Ga", 0.3333, 1.0, 0.1738], ["Ga", 0.1667, 0.1667, 0.1738], ["Ga", 0.3333, 0.5, 0.1738], ["Ga", 0.5, 0.8333, 0.1738], ["Ga", 0.5, 0.3333, 0.1738], ["Ga", 0.6667, 0.6667, 0.1738], ["Ga", 0.8333, 1.0, 0.1738], ["Ga", 0.6667, 0.1667, 0.1738], ["Ga", 0.8333, 0.5, 0.1738], ["Ga", 0.0, 0.8333, 0.1738], ["Ga", 1.0, 0.3333, 0.1738], ["N", 0.0, 0.5, 0.1881], ["N", 0.1667, 0.8333, 0.1881], ["N", 0.0, 0.0, 0.1881], ["N", 0.1667, 0.3333, 0.1881], ["N", 0.3333, 0.6667, 0.1881], ["N", 0.3333, 0.1667, 0.1881], ["N", 0.5, 0.5, 0.1881], ["N", 0.6667, 0.8333, 0.1881], ["N", 0.5, 0.0, 0.1881], ["N", 0.6667, 0.3333, 0.1881], ["N", 0.8333, 0.6667, 0.1881], ["N", 0.8333, 0.1667, 0.1881], ["Ga", 0.0, 0.5, 0.2317], ["Ga", 0.1667, 0.8333, 0.2317], ["Ga", 0.0, 0.0, 0.2317], ["Ga", 0.1667, 0.3333, 0.2317], ["Ga", 0.3333, 0.6667, 0.2317], ["Ga", 0.3333, 0.1667, 0.2317], ["Ga", 0.5, 0.5, 0.2317], ["Ga", 0.6667, 0.8333, 0.2317], ["Ga", 0.5, 0.0, 0.2317], ["Ga", 0.6667, 0.3333, 0.2317], ["Ga", 0.8333, 0.6667, 0.2317], ["Ga", 0.8333, 0.1667, 0.2317], ["N", 0.1667, 0.6667, 0.246], ["N", 0.3333, 1.0, 0.246], ["N", 0.1667, 0.1667, 0.246], ["N", 0.3333, 0.5, 0.246], ["N", 0.5, 0.8333, 0.246], ["N", 0.5, 0.3333, 0.246], ["N", 0.6667, 0.6667, 0.246], ["N", 0.8333, 1.0, 0.246], ["N", 0.6667, 0.1667, 0.246], ["N", 0.8333, 0.5, 0.246], ["N", 0.0, 0.8333, 0.246], ["N", 1.0, 0.3333, 0.246], ["H", 0.3333, 1.0, 0.2688], ["H", 0.1667, 0.1667, 0.2688], ["H", 0.3333, 0.5, 0.2688], ["H", 0.5, 0.8333, 0.2688], ["H", 0.6667, 0.6667, 0.2688], ["H", 0.6667, 0.1667, 0.2688], ["H", 0.8333, 0.5, 0.2688], ["H", 0.0, 0.8333, 0.2688], ["H", 1.0, 0.3333, 0.2688], ["O", 0.9723, 0.4809, 0.6669], ["O", 0.3258, 0.651, 0.9614], ["La", 0.6317, 0.4039, 0.7665], ["Zr", 0.1543, 0.9789, 0.6886], ["O", 0.4839, 0.8758, 0.8526], ["Zr", 0.9309, 0.7629, 0.7538], ["O", 0.2172, 0.336, 0.9595], ["O", 0.5431, 0.5074, 0.835], ["O", 0.0463, 0.9795, 0.7766], ["O", 0.3983, 0.2752, 0.7865], ["O", 0.5217, 0.3855, 0.7195], ["O", 0.8983, 0.1902, 0.7275], ["O", 0.8318, 0.7054, 0.794], ["O", 0.4351, 0.6682, 0.7194], ["Zr", 0.9831, 0.335, 0.6876], ["O", 0.6471, 0.3091, 0.9574], ["O", 0.5008, 0.9995, 0.6645], ["O", 0.3217, 0.1569, 0.6678], ["O", 0.0172, 0.014, 0.6657], ["O", 0.7561, 0.4025, 0.8206], ["Zr", 0.3649, 0.4286, 0.807], ["La", 0.5066, 0.6834, 0.8616], ["O", 0.9937, 0.5032, 0.9586], ["Zr", 0.2171, 0.6835, 0.734], ["Zr", 0.1861, 0.6443, 0.8062], ["O", 0.4138, 0.9694, 0.9049], ["O", 0.0048, 0.1315, 0.9039], ["O", 0.7211, 0.9962, 0.8994], ["La", 0.2263, 0.8805, 0.8616], ["O", 0.0687, 0.6534, 0.8383], ["Zr", 0.6953, 0.6443, 0.9328], ["O", 0.9938, 0.8886, 0.718], ["O", 0.1114, 0.9657, 0.9062], ["O", 0.467, 0.9794, 0.9595], ["O", 0.8211, 0.6772, 0.6666], ["Zr", 0.2219, 0.1465, 0.762], ["Zr", 0.7055, 0.1146, 0.7527], ["O", 0.1697, 0.293, 0.7891], ["O", 0.6313, 0.2322, 0.8991], ["O", 0.1389, 0.7274, 0.9065], ["Zr", 0.014, 0.7808, 0.9288], ["O", 0.8428, 0.1603, 0.6672], ["La", 0.8478, 0.9459, 0.8026], ["La", 0.4983, 0.1563, 0.6999], ["O", 0.6502, 0.8398, 0.6671], ["O", 0.1678, 0.8239, 0.9598], ["Zr", 0.4726, 0.8263, 0.6864], ["O", 0.334, 0.6554, 0.6657], ["Zr", 0.0487, 0.3162, 0.759], ["Zr", 0.187, 0.1695, 0.9301], ["Zr", 0.9266, 0.9469, 0.8749], ["O", 0.3051, 0.5689, 0.8257], ["Zr", 0.6951, 0.5133, 0.69], ["Zr", 0.5017, 0.9983, 0.8123], ["La", 0.488, 0.3104, 0.8636], ["O", 0.8541, 0.6857, 0.9624], ["Zr", 0.1063, 0.2806, 0.8671], ["O", 0.8292, 0.166, 0.9576], ["La", 0.8395, 0.6336, 0.8394], ["O", 0.5794, 0.1483, 0.7815], ["O", 0.3689, 0.6759, 0.9061], ["O", 0.6131, 0.9517, 0.7242], ["O", 0.0298, 0.4486, 0.7909], ["O", 0.9808, 0.3596, 0.8599], ["O", 0.7062, 0.1241, 0.8378], ["O", 0.3205, 0.1427, 0.9611], ["O", 0.1606, 0.8381, 0.6652], ["O", 0.1698, 0.2531, 0.7333], ["O", 0.2778, 0.3025, 0.8466], ["La", 0.3442, 0.4352, 0.7], ["O", 0.2329, 0.3621, 0.9042], ["O", 0.6848, 0.8254, 0.9583], ["O", 0.6981, 0.2694, 0.7324], ["O", 0.8275, 0.5886, 0.9091], ["O", 0.5335, 0.5589, 0.9034], ["O", 0.2977, 0.8624, 0.8106], ["O", 0.0174, 0.8692, 0.8505], ["O", 0.147, 0.3404, 0.6672], ["O", 0.452, 0.0963, 0.8474], ["O", 0.6077, 0.9147, 0.7877], ["O", 0.327, 0.6933, 0.7693], ["O", 0.7542, 0.8147, 0.8504], ["Zr", 0.5992, 0.0512, 0.877], ["Zr", 0.4803, 0.1498, 0.9348], ["O", 0.5268, 0.508, 0.6668], ["O", 0.7937, 0.586, 0.7319], ["O", 0.2839, 0.0777, 0.7276], ["O", 0.7571, 0.8309, 0.751], ["Zr", 0.8665, 0.3102, 0.8218], ["La", 0.8345, 0.9611, 0.6998], ["La", 0.8579, 0.3907, 0.9231], ["O", 0.5184, 0.5281, 0.9603], ["O", 0.3307, 0.8554, 0.7127], ["O", 0.8659, 0.1799, 0.7852], ["O", 0.6649, 0.3434, 0.6676], ["Zr", 0.3152, 0.7947, 0.9327], ["O", 0.5, 0.5637, 0.775], ["O", 0.9758, 0.1035, 0.8448], ["O", 0.3689, 0.2128, 0.9079], ["Zr", 0.8256, 0.005, 0.9371], ["Zr", 0.5462, 0.7475, 0.7573], ["Zr", 0.3593, 0.5182, 0.9323], ["O", 0.1135, 0.4671, 0.7248], ["O", 0.0103, 0.0248, 0.9585], ["O", 0.084, 0.7079, 0.7598], ["O", 0.8389, 0.8305, 0.914]]}, "definitions": "The barrier for holes is the channel's valence edge less the insulator's, and that for electrons is the insulator's conduction edge less the channel's. By our own rule, the glass's valence edge passes over one filled level for every 20 anions, which in oxides usually puts it 0.2 to 0.7 eV under the highest, and with nitrogen can put it further. Its conduction edge passes over up to as many empty levels that are spread over fewer than ten atoms.", "run_times": ["r²SCAN and HSE06 on the channel's crystal (4 atoms): 11 s on 16 vCPUs (Intel Xeon).", "melt, quench and vibrations of the glass with PET-MAD, 6 runs (97 atoms): 1,274 to 2,112 s each on 4 vCPUs (AMD EPYC, Intel Xeon).", "r²SCAN relaxation of the glass in the DFT code, 6 runs (97 atoms): 145 to 419 s each on 16 vCPUs (AMD EPYC).", "levels of the glass in the DFT code, once with HSE06 and twice with dielectric-dependent PBE0, 6 runs (97 atoms): 240 to 477 s each on 16 vCPUs (AMD EPYC, Intel Xeon).", "melt and quench of the insulator on the channel with PET-MAD, 10 runs (274 atoms): 848 to 3,714 s each on 16 vCPUs (AMD EPYC).", "r²SCAN relaxation of the stack in the DFT code, 10 runs (364 atoms): 398 to 712 s each on 16 vCPUs (Intel Xeon)."]}